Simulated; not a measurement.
{"formula": "La4Co3O10", "space_group": "P2_1/c", "property": "Bader charges", "method": {"name": "r²SCAN+U (U = 2.3 eV on Co), with Bader's analysis of the density", "program": "our DFT code", "known_error": "In our tests on over 100 crystals, our DFT code's and VASP's mean charges of an element differed by 0.01 e in the median, and by about 0.3 e at most, in perchlorates, where our DFT code's match a calculation with all the electrons."}, "notes": ["Sites are numbered by element in the order of the structure's list, and are given only where an element's atoms differ by 0.05 e or more.", "A Bader charge is not an oxidation state: in a salt it's usually smaller, and in an alloy it also counts how the atoms share the space.", "Our own script averages the atoms' charges, and gives any maximum of the density on a bond between two like atoms of a non-metal or metalloid to those atoms.", "Electrons between the atoms, as in an electride, count as an atom's unless the density has a maximum there.", "The remaining notes are on the crystal's structure and ground state.", "r²SCAN+U can choose the wrong magnetic order, or give one to a crystal that really has none."], "caution": "The crystal's structure or ground state is in some doubt; see the notes after the results.", "values": {"mean_charges_e": {"La": 2.13, "Co": 1.48, "O": -1.3}, "charges_of_unlike_sites_e": {"La1": 2.15, "La2": 2.1, "La3": 2.1, "La4": 2.15, "Co1": 1.52, "Co2": 1.53, "Co3": 1.46, "Co4": 1.46, "O1": -1.25, "O2": -1.27, "O3": -1.29, "O4": -1.28, "O5": -1.39, "O6": -1.39, "O7": -1.28, "O8": -1.29, "O9": -1.27, "O10": -1.25}, "mean_basin_volumes_Å3": {"La": 17.6, "Co": 7.6, "O": 11.8}}, "structure": {"cell": {"a": 28.476, "b": 5.483, "c": 5.396, "beta": 90.49}, "sites": [["La", "4e", 0.0673, 0.0023, 0.4806], ["La", "4e", 0.1997, 0.0101, 0.4985], ["La", "4e", 0.3005, 0.5116, 0.5019], ["La", "4e", 0.4327, -0.0001, 0.0197], ["Co", "2a", 0, 0, 0], ["Co", "2d", 0.5, 0, 0.5], ["Co", "4e", 0.1377, 0.5037, 0.4948], ["Co", "4e", 0.3617, 0.0016, 0.5054], ["O", "4e", 0.0102, 0.221, 0.7203], ["O", "4e", 0.0658, 0.5648, 0.5064], ["O", "4e", 0.1331, 0.2512, 0.244], ["O", "4e", 0.1468, 0.7505, 0.2457], ["O", "4e", 0.218, 0.0454, 0.9979], ["O", "4e", 0.2823, 0.5467, 1.0023], ["O", "4e", 0.3533, 0.2501, 0.7543], ["O", "4e", 0.3671, 0.751, 0.7565], ["O", "4e", 0.434, 0.0644, 0.4936], ["O", "4e", 0.4902, 0.717, 0.2835]], "relaxed_in": "r²SCAN+U (U = 2.3 eV on Co)", "starting_structure": "a calculated one from the Materials Project"}, "ground_state": {"method": "r²SCAN+U", "program": "our DFT code", "energy_above_hull_meV_per_atom": 0, "magnetic_order": "ferromagnetic"}, "notes_on_the_results": {"notes": ["The remaining notes are on the crystal's structure and ground state.", "The crystal comes out as a metal with its U, which suits insulators: a U favours moments, and an order of charges or orbitals that would open a gap can be missed."]}, "run_times": {"this_property": ["Our DFT code, r²SCAN+U single point with Bader charges (68 atoms, 126 k-points, spin-polarised): 11 min on 32 vCPUs (AMD EPYC)."]}}